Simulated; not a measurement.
{"formula": "ZnIn4P4S", "space_group": "R3m", "property": "surface energy and band edges", "of": {"face": "(1 0 -1 4)", "terminations": ["half a plane of InS, with InP at 0.67 Å and InP at 1.40 Å beneath it as cut", "half a plane of InS, with InP at 0.68 Å and ZnP at 1.39 Å beneath it as cut"]}, "method": {"name": "r²SCAN+rVV10 on a slab", "program": "dft"}, "notes": ["The cut leaves half of one plane on each side, and a face that ends in a whole plane can have very different values.", "The cut breaks 8.4 In–P (2.52 to 2.56 Å), 2.1 Zn–S (2.49 Å) and 0.7 In–S (2.51 Å) bonds per nm², for the two new faces together.", "The slab's two sides differ, so its energy and stress are their means, and any pair of numbers is in the order of the terminations.", "The slab is bare and stoichiometric. A learned potential (PET-OMat) chose its cut."], "caution": "Some of these results are doubtful; see the notes after them.", "structure": {"cell": {"a": 4.113, "c": 50.026}, "sites": [["Zn", "3a", 0, 0, 0], ["In", "3a", 0, 0, 0.2001], ["In", "3a", 0, 0, 0.3966], ["In", "3a", 0, 0, 0.6015], ["In", "3a", 0, 0, 0.7983], ["P", "3a", 0, 0, 0.0461], ["P", "3a", 0, 0, 0.2513], ["P", "3a", 0, 0, 0.4478], ["P", "3a", 0, 0, 0.8495], ["S", "3a", 0, 0, 0.6516]], "relaxed_in": "r²SCAN+rVV10", "starting_structure": "a calculated one, made by putting other elements into a structure from the Materials Project or the Crystallography Open Database and relaxing it with the learned potential PET-OMat", "slab": {"atoms": 100, "thickness_A": 17.1, "surface_cell": {"a": 8.23, "b": 17.34, "gamma": 90.0}}}, "values": {"mean_surface_energy_J_per_m2": null, "ionisation_energy_eV": null, "electron_affinity_eV": null}, "ground_state": {"method": "r²SCAN+rVV10", "program": "dft", "energy_above_hull_meV_per_atom": 38, "magnetic_order": "none"}, "notes_on_the_results": {"notes": ["As cut, the slab has an electric field inside, from a polar cut or from charge that passes between its sides, and it wasn't relaxed. Another termination of this face needn't have one. Such a field tilts a slab's levels, and makes its energy depend on its thickness. So its figures are unreliable, and none is given as a value.", "The remaining notes are on the crystal's structure and ground state.", "At its size, the gap in r²SCAN+rVV10 is typically 20 to 40% too narrow, by our tests, and can be under half the real one."], "on_the_method": {"known_error": "None applies, since it gives no value."}}, "run_times": {"this_property": ["The learned potential PET-OMat, first guess at the structure, which DFT may not use (10 atoms): 7 s on 4 vCPUs (AMD EPYC).", "The learned potential PET-OMat, screening and relaxations of candidate slabs, 4 runs (at most 128 atoms): from 41 s (1 face) to 7.3 min (14 faces) on 16 vCPUs, summing to 12 min.", "r²SCAN+rVV10 relaxation in a fixed cell, 4 runs (cell with vacuum): from 44 s (50 atoms, 8 k-points, 4 steps) to 99 s (80 atoms, 8 k-points, 6 steps) on 16 vCPUs (AMD EPYC), summing to 4.7 min.", "r²SCAN+rVV10 single point, 24 runs: from 11 s (20 atoms, 80 k-points) to 8.3 min (100 atoms, 28 k-points, cell with vacuum) on 16 vCPUs (AMD EPYC), summing to 58 min.", "r²SCAN+rVV10 single point (10 atoms, 136 k-points): 27 s on 4 vCPUs (AMD EPYC).", "r²SCAN+rVV10 single point with band energies, 2 runs (80 atoms, cell with vacuum): 2.4 min (7 k-points, bands at 15 k-points) and 2.7 min (8 k-points, bands at 17 k-points) on 16 vCPUs (AMD EPYC).", "r²SCAN+rVV10 single point with band energies (10 atoms, 100 k-points, bands at 1 k-point): 11 s on 4 vCPUs (AMD EPYC).", "HSE06 single point, 3 runs: from 20 s (10 atoms, 100 k-points) to 2.7 min (50 atoms, 4 k-points, cell with vacuum) on 16 vCPUs (AMD EPYC), summing to 5.1 min.", "Together these used 23 vCPU-hours.", "These runs were for 8 cuts of its faces together."]}}